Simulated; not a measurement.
{"film": "amorphous InGaZnO₄", "guest": "Ni", "method": "Plane-wave PAW DFT in our DFT code, at Γ, in fixed periodic cells with one added atom of the guest. Many starts were proposed by a learned potential, and r²SCAN found every structure here, with a cutoff of 330 eV, coarse grids and a held total spin. Energies are single points at those structures, with a free spin and the program's search for lower electronic states, in r²SCAN, r²SCAN+rVV10 and PBEsol at 570 eV, and in HSE06 and DD-PBE0 at 510 eV. (The cutoffs are smooth, and the program's warnings quote their upper ends, 10% higher.) Another method may prefer another site, spin or path than r²SCAN's. DD-PBE0 is PBE0 with 1/ε∞ of exact exchange, here 0.25. A full shell with a wide gap was tested for a magnetic state only in r²SCAN. There is no spin–orbit coupling, and no thermal or zero-point term. A cell's highest filled and lowest empty Kohn–Sham levels are given where they lie at the guest, shifted for its images, which can put them outside the gap.", "cells": "The film is modelled by 6 periodic cells, with no surface, which were chosen from 8 for a low energy and a wide gap. First the learned potential PET-MAD-S 1.6 quenched them from the melt at a median rate of about 60 K/ps, with springs to keep hot anions from pairing. r²SCAN, in an earlier build of our DFT code, then aged each by keeping whichever of over 100 local disturbances lowered it, and r²SCAN+rVV10 relaxed it to zero stress. This record uses 3 of them.", "check_against_measurements": "We found no measured energy of solution or charge level to check these against. Ten ions' bonds in silica, two silicate glasses and As₂Se₃ were a mean of 3.7% from those in X-ray absorption, and mostly too long, which missed our mark of 3%. The measured ions have compensating charges nearby, which these lack, and six are in a glass of another composition.", "known_errors": "Cells scatter by a median 0.14 eV, and in 10 trials another seed's first search moved the stablest energy by a mean of 0.15 eV (each about 6% of a typical one), and at worst by 0.65 eV. In cells four times as large, 9 energies at charge +1 moved by a mean of 0.02 eV (about 1%), 16 at +2 by 0.10 eV (2%), and 10 at higher charges by 0.25 eV (5%), and at worst by 0.53 eV. About a tenth of charged sites have a potential that is centred away from the guest, and can be further off. VASP's r²SCAN, at the same structures, differed from 21 energies of solution by a mean of 0.04 eV (1.5%). A search twice as hard found a site over 0.1 eV lower for 16 of 81 charges, and ended that much higher for 3. Real films have rarer and deeper sites, and other defects, than a few small cells do, and their density may differ.", "film_alone": {"atoms_in_a_cell": {"Ga": 15, "In": 15, "O": 60, "Zn": 15}, "density_g_per_cm3": 6.12, "r²SCAN_permittivity_at_Γ_as_a_median_of_three_cells": {"static": 12.6, "optical": 3.97}, "gap_at_Γ_eV": {"r²SCAN": 1.51, "r²SCAN+rVV10": 1.47, "PBEsol": 0.96, "HSE06": 2.66, "DD-PBE0": 3.38}}, "definitions": "An energy of solution is that of moving one atom from its own crystal (ferromagnetic fcc Ni, relaxed in each semilocal method on a dense mesh), or from the vacuum, to the lowest site found in a cell. Any electrons go to or from the middle of that method's gap. A real contact sets another Fermi level, and each eV higher adds the charge × 1 eV, so a negative energy needn't mean that the metal dissolves. A charge is the whole cell's, and needn't be the guest's oxidation state. Its images are corrected by Kumagai and Oba's scheme. Charges from −1 to +3 were tried. A learned potential relaxed over 100 starts in a cell, in its voids and its bonds, and at each charge r²SCAN relaxed the lowest few and some others. In cell 1 r²SCAN also started from low sites found there for Co, Al and Pb. In cell 2 r²SCAN also started from low sites found there for Pt, Fe and Cu. In cell 3 r²SCAN also started from low sites found there for Mn, Au and Rh. The guest replaces no atom, so a slow reaction with the film could end lower. A charge has values only if r²SCAN leaves no loose electron, hole or spin in the film in at least half of the cells, though the film's own bonds may take up or give a pair of electrons. A level under 0 or over the gap lies in a band. Two of the film's atoms count as bonded up to 0.33 Å over their covalent radii's sum, unless both are Si, Ge, B or P and they share two or more N, O or C neighbours. A bond is listed as broken or made only if their distance also changes by over 0.5 Å, and a metal's contacts with metals, Si or Ge aren't listed.", "stablest_charge_at_mid-gap": {"r²SCAN": "+2", "r²SCAN+rVV10": "+2", "PBEsol": "+3", "HSE06": "+2", "DD-PBE0": "+2"}, "its_mean_energy_of_solution_eV": {"from_its_crystal": {"r²SCAN": -1.79, "r²SCAN+rVV10": -1.91, "PBEsol": -1.24}, "from_the_free_atom": {"r²SCAN": -6.38, "r²SCAN+rVV10": -6.76, "PBEsol": -6.7, "HSE06": -6.43, "DD-PBE0": -6.51}}, "references'_moments_μB": {"the_free_atom": 2.0, "an_atom_of_its_crystal": {"r²SCAN": 0.7, "r²SCAN+rVV10": 0.7, "PBEsol": 0.6}}, "mean_charge_levels_over_the_valence_edge_eV": {"r²SCAN": {"+3/+2": 0.46}, "r²SCAN+rVV10": {"+3/+2": 0.46}, "PBEsol": {"+3/+2": 0.83}, "HSE06": {"+3/+2": 0.8}, "DD-PBE0": {"+3/+2": 1.18}}, "methods_agree_on": {"the_stablest_charge": false, "the_sign_from_its_crystal": true, "the_sign_from_the_free_atom": true}, "by_charge": {"+2": {"mean_from_its_crystal_eV": {"r²SCAN": -1.79, "r²SCAN+rVV10": -1.91, "PBEsol": -0.88}, "mean_from_the_free_atom_eV": {"r²SCAN": -6.38, "r²SCAN+rVV10": -6.76, "PBEsol": -6.34, "HSE06": -6.43, "DD-PBE0": -6.51}, "r²SCAN_lowest_sites": {"cell 1": {"from_its_crystal_eV": -1.59, "charge_correction_in_that_eV": 0.52, "film's_bonds_changed": {"broken": {"Ga–O": 1, "Zn–O": 1}, "made": {"Ga–O": 1}}, "neighbours_Å": "O 1.98, O 2.02, O 2.05, O 2.09, O 2.10", "guest's_Bader_charge_e": 1.26, "cell's_moment_μB": 2.0, "guest's_Hirshfeld_moment_μB": 1.66, "highest_filled_level": {"over_the_film's_valence_edge_eV": -0.07, "share_on_the_guest": 0.35}, "atoms_within_3.6_Å_of_the_guest_xyz": "O -1.10 1.60 0.36; O 1.20 -1.62 0.04; O 1.23 0.32 -1.61; O 1.00 0.74 1.68; O -1.77 -0.78 -0.81; Ga -0.64 1.52 2.25; Zn 1.81 -1.00 1.88; Ga 0.26 -0.74 -2.76; O -1.34 -1.63 2.07; Ga -2.36 -1.92 0.54; In -3.01 1.01 -0.37; Ga 0.28 -3.14 -0.64; In 2.97 -1.08 -1.13; In 1.45 2.33 -2.19; O 0.26 -2.56 -2.44"}, "cell 2": {"from_its_crystal_eV": -1.66, "charge_correction_in_that_eV": 0.53, "film's_bonds_changed": {"broken": {"Ga–O": 1, "In–O": 1, "Zn–O": 2}, "made": {"In–O": 1, "Zn–O": 2}}, "neighbours_Å": "O 1.99, O 2.03, O 2.04, O 2.07, O 2.16", "guest's_Bader_charge_e": 1.29, "cell's_moment_μB": 2.0, "guest's_Hirshfeld_moment_μB": 1.68, "highest_filled_level": {"over_the_film's_valence_edge_eV": -0.31, "share_on_the_guest": 0.33}, "atoms_within_3.6_Å_of_the_guest_xyz": "O -0.82 0.95 1.55; O 0.79 -1.18 -1.45; O -0.20 1.85 -0.85; O 1.16 -1.30 1.12; O -1.89 -0.45 -0.94; Zn -1.43 1.08 -2.19; In -1.06 -2.23 -1.57; O 2.81 0.90 -0.08; Ga 2.58 -0.11 1.45; Ga -1.13 2.81 0.47; Ga 0.44 1.89 2.55; O -1.33 -2.88 0.63; In 2.05 -2.54 -0.46; In 1.34 2.39 -2.21; O 1.99 1.01 2.77"}, "cell 3": {"from_its_crystal_eV": -2.11, "charge_correction_in_that_eV": 0.29, "film's_bonds_changed": {"broken": {"Ga–O": 6, "In–O": 4, "Zn–O": 5}, "made": {"Ga–O": 2, "In–O": 4, "Zn–O": 6}}, "neighbours_Å": "O 2.03, O 2.04, O 2.04, O 2.04, O 2.20", "guest's_Bader_charge_e": 1.26, "cell's_moment_μB": 2.0, "guest's_Hirshfeld_moment_μB": 1.65, "highest_filled_level": {"over_the_film's_valence_edge_eV": -0.11, "share_on_the_guest": 0.37}, "atoms_within_3.6_Å_of_the_guest_xyz": "O -1.03 1.45 0.97; O 1.57 0.53 1.18; O -0.30 -1.47 1.38; O -1.50 -0.83 -1.12; O 0.22 1.37 -1.71; O 0.96 -1.99 -1.37; Zn -1.21 2.26 -0.72; Zn 0.65 2.23 1.67; In -0.80 -2.77 -0.29; In -0.60 -0.41 -2.99; In 1.40 -1.26 2.50; Ga 3.24 -0.04 0.61; Zn -2.03 -1.31 2.33"}}}, "+3": {"mean_from_its_crystal_eV": {"r²SCAN": -1.49, "r²SCAN+rVV10": -1.64, "PBEsol": -1.24}, "mean_from_the_free_atom_eV": {"r²SCAN": -6.08, "r²SCAN+rVV10": -6.49, "PBEsol": -6.7, "HSE06": -5.91, "DD-PBE0": -6.0}, "r²SCAN_lowest_sites": {"cell 1": {"from_its_crystal_eV": -1.29, "charge_correction_in_that_eV": 1.04, "film's_bonds_changed": {"broken": {"Ga–O": 2, "Zn–O": 5}, "made": {"Ga–O": 2, "Zn–O": 3}}, "neighbours_Å": "O 1.86, O 1.92, O 1.95, O 1.95, O 2.03", "guest's_Bader_charge_e": 1.47, "cell's_moment_μB": 1.0, "guest's_Hirshfeld_moment_μB": 0.96, "lowest_empty_level": {"over_the_film's_valence_edge_eV": 0.54, "share_on_the_guest": 0.43}, "atoms_within_3.6_Å_of_the_guest_xyz": "O 0.80 -1.31 -1.06; O -0.95 1.43 0.86; O -1.19 -1.39 0.67; O 1.50 1.11 -0.58; O -1.34 0.19 -1.51; O 1.40 0.51 2.27; Ga -0.41 -1.08 -2.75; In -2.87 -1.09 -0.68; Ga -1.33 1.87 -2.20; In -0.29 -3.17 -0.32; Zn 3.21 0.45 0.12; Zn 1.15 3.04 -0.35; In 0.02 2.25 2.53; O 0.52 0.50 -3.35; Ga -2.67 2.10 0.58; O -1.52 -2.41 -1.94; Ga 2.58 -2.20 -1.07; In 2.40 0.65 -2.55"}, "cell 2": {"from_its_crystal_eV": -1.69, "charge_correction_in_that_eV": 0.92, "film's_bonds_changed": {"broken": {"Zn–O": 5}, "made": {"Zn–O": 5}}, "neighbours_Å": "O 1.81, O 1.87, O 1.87, O 1.94, O 1.99", "guest's_Bader_charge_e": 1.4, "cell's_moment_μB": 1.0, "guest's_Hirshfeld_moment_μB": 0.89, "highest_filled_level": {"over_the_film's_valence_edge_eV": -0.81, "share_on_the_guest": 0.24}, "atoms_within_3.6_Å_of_the_guest_xyz": "O -0.24 -0.07 -1.79; O 0.28 -1.83 0.24; O -0.39 1.82 -0.16; O 1.31 0.21 1.41; O -1.24 -0.19 1.54; In -1.41 1.84 1.77; Zn 1.46 -0.46 -2.55; In 0.57 -1.46 2.54; Zn -1.24 -2.75 -0.52; Zn -1.25 2.12 -1.89; Zn 1.77 -2.51 -0.83; Ga 1.15 3.04 0.12; O 2.91 -0.83 -1.22; In 3.23 0.41 0.51; Zn -1.95 -0.58 -2.65; O 2.64 2.12 -0.49; Ga -2.58 -1.43 1.99; O 0.42 2.91 2.02"}, "cell 3": {"from_its_crystal_eV": -1.51, "charge_correction_in_that_eV": 0.85, "film's_bonds_changed": {"broken": {"Ga–O": 6, "In–O": 5, "Zn–O": 5}, "made": {"Ga–O": 2, "In–O": 4, "Zn–O": 6}}, "neighbours_Å": "O 1.89, O 1.91, O 1.91, O 1.94, O 2.04", "guest's_Bader_charge_e": 1.42, "cell's_moment_μB": 1.0, "guest's_Hirshfeld_moment_μB": 0.88, "lowest_empty_level": {"over_the_film's_valence_edge_eV": 0.45, "share_on_the_guest": 0.46}, "atoms_within_3.6_Å_of_the_guest_xyz": "O -0.32 -1.33 1.30; O 1.48 0.53 1.07; O 0.32 1.20 -1.45; O -1.44 -0.74 -1.06; O -1.05 1.45 0.96; O 0.94 -1.99 -1.39; Zn -1.17 2.28 -0.74; Zn 0.61 2.27 1.67; In -0.82 -2.78 -0.31; In -0.63 -0.40 -3.02; In 1.39 -1.27 2.49; Ga 3.21 -0.05 0.57; Zn -2.07 -1.28 2.32; O 2.87 -1.80 1.11"}}}}, "charges_with_no_value": {"−1": "In r²SCAN an electron lies in the film, away from the guest, in most or all of the cells.", "0": "In r²SCAN an electron lies in the film, away from the guest, in most or all of the cells.", "+1": "In r²SCAN an electron lies in the film, away from the guest, in most or all of the cells."}, "run_times": ["the guest's starting places, by geometry alone, 3 runs: 6 s each on 4 vCPUs (Intel Xeon).", "relaxations with a learned potential, and not DFT, 30 runs (106 atoms): 4 to 18 s each on one shared H100.", "relaxations at each charge, in r²SCAN at the searches' cutoff, in our DFT code, 3 runs (106 atoms): 157 to 236 s each on one H100.", "relaxations at each charge, in r²SCAN at the searches' cutoff, in our DFT code, 8 runs (106 atoms): 267 to 1,145 s each on 4 vCPUs (AMD EPYC 9755).", "relaxations of the film with the guest taken out, in r²SCAN at the searches' cutoff, in our DFT code, 6 runs (105 atoms): 171 to 504 s each on 4 vCPUs (AMD EPYC 9755).", "single points in r²SCAN, with the search for lower states, in our DFT code, 6 runs (105 atoms): 86 to 134 s each on 8 vCPUs (AMD EPYC 9755).", "single points in r²SCAN, then r²SCAN+rVV10, then PBEsol, with the search for lower states, in our DFT code, 9 runs (105 to 106 atoms): 70 to 370 s each on 8 vCPUs (AMD EPYC, AMD EPYC 9755, Intel Xeon).", "single points in HSE06, then DD-PBE0, with the search for lower states, in our DFT code, 3 runs (105 atoms): 19 to 26 s each on one H200.", "single points in HSE06, then DD-PBE0, with the search for lower states, in our DFT code, 6 runs (106 atoms): 31 to 43 s each on one H100.", "the free atom in r²SCAN, in our DFT code (1 atoms): 366 s on 8 vCPUs (AMD EPYC).", "the free atom in r²SCAN+rVV10, in our DFT code (1 atoms): 402 s on 8 vCPUs (AMD EPYC).", "the free atom in PBEsol, in our DFT code (1 atoms): 344 s on 8 vCPUs (AMD EPYC).", "the free atom in HSE06, in our DFT code (1 atoms): 171 s on 8 vCPUs (AMD EPYC).", "the free atom in DD-PBE0, in our DFT code (1 atoms): 326 s on 8 vCPUs (AMD EPYC).", "the guest's own crystal, relaxed in r²SCAN, in our DFT code (1 atoms): 9 s on 8 vCPUs (AMD EPYC).", "the guest's own crystal, relaxed in r²SCAN+rVV10, in our DFT code (1 atoms): 8 s on 8 vCPUs (AMD EPYC).", "the guest's own crystal, relaxed in PBEsol, in our DFT code (1 atoms): 8 s on 8 vCPUs (AMD EPYC)."]}